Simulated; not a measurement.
{"formula": "Ba6N3Te", "space_group": "P2_1/m", "property": "magnetic ground state among collinear orders", "method": {"name": "r²SCAN+rVV10", "program": "dft", "known_error": "On metals with no moment on V to Ni or in an f shell in our tests, it told rightly whether a magnet has a net moment or is an antiferromagnet in 4 of 7, gave moments to 7 of 18 that have no magnetic order, and made weak magnets' moments several times too large. Its competing phases and elements may have used any of our builds. Put on one zero, their energies agreed within 0.13 meV per atom in nine of ten, but about one magnetic run in fifty ended in another state."}, "notes": ["The values with spin–orbit coupling rest on a further run, with no atom moved and the spins started along c. All the others leave it out.", "The polarisation is averaged over about 0.1 eV."], "caution": "Some of these results are doubtful; see the notes after them.", "structure": {"cell": {"a": 12.087, "b": 4.195, "c": 13.53, "beta": 106.11}, "sites": [["Ba", "2e", 0.0406, 0.25, 0.2902], ["Ba", "2e", 0.1307, 0.25, 0.5754], ["Ba", "2e", 0.4513, 0.25, 0.2353], ["Ba", "2e", 0.6232, 0.25, 0.0768], ["Ba", "2e", 0.7026, 0.25, 0.5977], ["Ba", "2e", 0.8079, 0.25, 0.892], ["N", "2e", 0.2399, 0.25, 0.2601], ["N", "2e", 0.5623, 0.25, 0.8875], ["N", "2e", 0.9031, 0.25, 0.5569], ["Te", "2e", 0.1343, 0.25, 0.8882]], "relaxed_in": "r²SCAN+rVV10", "starting_structure": "a calculated one from the Alexandria database"}, "values": {"magnetic_order": "ferromagnetic", "kind_of_order_is_decided_in_this_method": false, "net_moment_μB_per_formula_unit": 0.34, "magnetisation_T": 0.012, "spin_polarisation_at_fermi_level_percent": 35, "with_spin_orbit": {"net_spin_moment_μB_per_formula_unit": 0.32}, "without_it_on_the_same_k_points": {"net_spin_moment_μB_per_formula_unit": 0.32}, "list_of_orders": [{"order": "parallel spins", "energy_meV_per_magnetic_atom": 0}, {"order": "no moments", "energy_meV_per_magnetic_atom": 16.6}]}, "ground_state": {"method": "r²SCAN+rVV10", "program": "dft", "energy_above_hull_meV_per_atom": 60}, "notes_on_the_results": {"notes": ["By their coarse meshes of k-points, the list's energies can be several meV off.", "The magnetic order is undecided, since no order with opposed spins was tried. The values are for parallel spins. The moment lies between the atoms. DFT often gives a metal weak moments that the real one lacks, so this one's may not be real.", "This is the lowest state found from two collinear starts. The list's distances and energies, per magnetic atom, are from rougher runs with fewer k-points, on the structure relaxed from parallel spins. With the two compared states relaxed and with the full k-points, the best other state lies 15.1 meV per magnetic atom higher. Most of the moment lies outside the spheres of the atoms that count as magnetic, so these energies aren't couplings between those atoms' spins. The atoms that count as magnetic here are 1/3 of the Ba."]}}